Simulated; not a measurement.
{"formula": "Mo0.256W0.744S2", "space_group": "R3m", "property": "random alloy", "of": {"alloy": "Mo1-xWxS2", "x": 0.744}, "method": {"name": "r²SCAN+rVV10 on a special quasirandom cell of 117 atoms, at 0 K and without the entropy of mixing; the gap is HSE06's without spin–orbit coupling, self-consistent on one k-point, plus what a dense mesh adds in the end members, and with degenerate band edges averaged", "program": "The DFT code, and icet 4.0 for the arrangement", "known_error": "In our tests on 150 semiconductors to which it gave 1 to 4 eV, HSE06 missed the measured gap by 0.3 eV on average, and was up to about 1 eV too narrow in ionic ones; in 15 alloys, mostly of tetrahedral semiconductors, its bowing was 0.2 eV off on average."}, "notes": ["A point with no name holds a band edge of an end member, and in the alloy may lie on a valley's slope.", "The distances are means over each shared site's 6 nearest atoms.", "The formation energy is relative to bcc W, bcc Mo and orthorhombic S₈.", "Our list of phases has no other structure of this formula, so none was compared.", "Coordinates of k are in the reciprocal axes of the conventional cell."], "values": {"band_gap_eV": 1.55, "band_gap_with_spin_orbit_eV": 1.52, "gap_type": "indirect", "valence_top_at": "zone-boundary point k = (0, 0, 1.5)", "conduction_bottom_at": "near k = (0.33, 0.33, 0)", "least_direct_gap_at_the_points_calculated_eV": 2.23, "gaps_to_the_conduction_edge_at_other_points_eV": {"near k = (0.18, 0.18, 0)": 1.57}, "bowing_at_this_x_eV": 0.15, "end_members_gaps_in_this_structure_eV": {"MoS2": 1.42, "WS2": 1.6}, "mixing_energy_meV_per_atom": -1.2, "interaction_parameter_eV_per_shared_site": -0.019, "formation_energy_eV_per_atom": -0.936, "density_g_per_cm3": 6.89, "volume_Å3_per_atom": 18.11, "volume_above_vegards_law_percent": 0.1, "mean_nearest_neighbour_distances_Å": {"Mo–S": 2.41, "W–S": 2.41}}, "structure": {"cell": {"a": 3.173, "c": 18.685}, "sites": [[{"Mo": 0.256, "W": 0.744}, "3a", 0, 0, 0], ["S", "3a", 0, 0, 0.2499], ["S", "3a", 0, 0, 0.4168]], "relaxed_in": "r²SCAN+rVV10", "starting_structure": "one between the relaxed MoS2 and WS2, both begun in the structure of MoS2, which is a measured one from the Crystallography Open Database"}, "ground_state": {"method": "r²SCAN+rVV10", "program": "dft", "energy_above_hull_meV_per_atom": 0}, "notes_on_the_results": {"notes": ["The gap with spin–orbit coupling is HSE06's, less the 0.03 eV that the coupling takes from r²SCAN+rVV10's gap in this cell.", "The structure is the supercell's average, in MoS2's symmetry, and the atoms lie up to 0.01 Å from its sites. A learned potential took the relaxation's first steps, and DFT finished it."]}, "run_times": {"this_property": ["r²SCAN+rVV10 single point, 4 runs (3 atoms): from 3 s (196 k-points, spin-polarised) to 9 s (312 k-points) on 4 vCPUs (AMD EPYC), summing to 22 s.", "r²SCAN+rVV10 relaxation, 4 runs (3 atoms): from 4 s (196 k-points, 8 steps) to 9 s (196 k-points, 7 steps) on 4 vCPUs (AMD EPYC), summing to 24 s.", "r²SCAN+rVV10 relaxation (117 atoms, 2×2×2 k-mesh, 7 steps): 2.6 min on 16 vCPUs (AMD EPYC).", "r²SCAN+rVV10 single point with band energies, 6 runs (3 atoms): from 3 s (196 k-points, bands at 38 k-points) to 5 s (39 k-points, bands at 3 k-points) on 4 vCPUs (AMD EPYC), summing to 23 s.", "r²SCAN+rVV10 single point with band energies (117 atoms, 1 k-point, bands at 7 k-points): 66 s on 16 vCPUs (AMD EPYC).", "The learned potential PET-MAD, first guess at the structure, which DFT may not use (3 atoms): 16 s on 4 vCPUs (AMD EPYC).", "The learned potential PET-MAD, relaxations of the shaken end members, with the choice of their supercell (117 atoms): 47 s on 4 vCPUs (AMD EPYC).", "HSE06 single point with band energies, 4 runs (3 atoms, bands at 3 k-points): from 8 s to 14 s (both of those: 432 k-points) on 16 vCPUs (AMD EPYC), summing to 42 s.", "icet and the learned potential PET-MAD, search for a special quasirandom structure, and its relaxation to start DFT from (117 atoms): 60 s on 4 vCPUs (AMD EPYC).", "r²SCAN+rVV10+SOC single point with band energies, 2 runs (3 atoms, 39 k-points, bands at 3 k-points): 5 to 8 s each on 4 vCPUs (AMD EPYC).", "r²SCAN+rVV10+SOC single point with band energies (117 atoms, 1 k-point, bands at 2 k-points): 2.5 min on 16 vCPUs (AMD EPYC).", "HSE06 single point with unfolded bands (117 atoms, 1 k-point, bands at 3 k-points): 21 min on 32 vCPUs (AMD EPYC).", "Together these used 13 vCPU-hours.", "Its runs, timed or not, include those on its pure end members."]}}